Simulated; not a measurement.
{"formula": "SrLa2Ru", "space_group": "R3m", "property": "plasma frequency and Fermi velocity", "method": {"name": "r²SCAN", "program": "The DFT code and BoltzTraP2 26.3.1", "known_error": "In our tests on 28 metals, its plasma frequencies missed the measured ones by 13% in the median and were mostly too high, most of all in the magnets Fe and FeSn, at 1.7 and 2.6 times the measured."}, "notes": ["BoltzTraP2 interpolated the bands from 1128 irreducible k-points. The sums over the Fermi surface are at 300 K, without spin–orbit coupling. The plasma frequency is Drude's, unscreened. All electrons are taken to have one mean free path λ, which isn't calculated. Correlations that make electrons heavier are left out.", "These are the figures of the magnetic order that is given, and can change much with that order.", "The remaining notes are on the crystal's structure and ground state.", "r²SCAN can give a metal moments that are too large, or that the real one lacks, and can choose the wrong order."], "structure": {"cell": {"a": 4.206, "c": 29.874}, "sites": [["Sr", "3a", 0, 0, 0], ["La", "3a", 0, 0, 0.2178], ["La", "3a", 0, 0, 0.4527], ["Ru", "3a", 0, 0, 0.8357]], "relaxed_in": "r²SCAN", "starting_structure": "a calculated one from the Alexandria database"}, "values": {"plasma_frequency_eV": 1.99, "rms_fermi_velocity_1e5_m_per_s": 3.43, "resistivity_times_mean_free_path_1e-16_ohm_m2": 44.0, "lowest_plasma_frequency_eV": 1.9, "highest_plasma_frequency_eV": 2.17, "resistivity_times_mean_free_path_along_best_axis_1e-16_ohm_m2": 37.8, "resistivity_times_mean_free_path_along_worst_axis_1e-16_ohm_m2": 47.8, "spin_polarisation_of_current_percent": 15}, "ground_state": {"method": "r²SCAN", "program": "dft", "energy_above_hull_meV_per_atom": null, "magnetic_order": "ferromagnetic", "kind_of_order_is_decided_in_this_method": false}, "notes_on_the_results": {"notes": ["The plasma frequency is 1.90 eV in the ab plane and 2.17 along c, with a root mean square of 1.99.", "The resistivity times λ is 47.8 × 10⁻¹⁶ Ω m² in the ab plane and 37.8 along c, with a harmonic mean of 44.0.", "The mean plasma frequency is 1.51 eV for the majority spin and 1.30 eV for the minority spin, which add in squares. In these sums the two spins have 0.30 and 0.19 states per eV and atom, with root-mean-square velocities of 3.32 and 3.59 × 10⁵ m/s. With one relaxation time, the current's spin polarisation is 15%, in favour of the majority spin."]}, "run_times": {"this_property": ["r²SCAN single point with band energies, 7 runs (4 atoms, 1,728 k-points, spin-polarised): from 43 s to 2.2 min (both of those: bands at 320 k-points) on 16 vCPUs, summing to 10 min.", "BoltzTraP2, band interpolation and Boltzmann transport, 4 runs (4 atoms, 8 bands): from 3 s (438 irreducible k-points) to 9 s (1,128 irreducible k-points) on 4 vCPUs (AMD EPYC), summing to 20 s.", "Together these used 2.7 vCPU-hours."]}}